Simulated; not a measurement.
{"formula": "C19H20O", "space_group": "Cmc2_1", "property": "point defect", "of": {"defect": "H vacancy", "site": ["H", "8b", 0.0897, 0.0349, 0.127]}, "method": {"name": "HSE06 supercell at one k-point, with the atoms held where r²SCAN+rVV10 left them after a search in PBEsol, and corrected for its size", "program": "VASP 6.6.1, with our DFT code for the band gap and the permittivities, and pydefect 0.10.1 for the correction"}, "notes": ["Only the nearest neighbours are listed, so longer bonds may be left out.", "The remaining notes are on the crystal's structure and ground state.", "In a crystal of molecules, the gap in r²SCAN+rVV10 was typically 35 to 45% narrower than by G₀W₀ in our tests."], "caution": "Some of these results are doubtful; see the notes after them.", "structure": {"cell": {"a": 13.526, "b": 14.812, "c": 7.113}, "sites": [["C", "4a", 0, 0.1376, 0], ["C", "4a", 0, 0.1933, 0.1802], ["C", "4a", 0, 0.1878, 0.8101], ["C", "4a", 0, 0.2919, 0.7933], ["C", "4a", 0, 0.3194, 0.5855], ["C", "8b", 0.0538, 0.394, 0.0352], ["C", "8b", 0.087, 0.3336, 0.8963], ["C", "8b", 0.092, 0.0769, 1.0014], ["C", "8b", 0.1211, 0.4402, 0.1473], ["C", "8b", 0.1871, 0.3198, 0.8663], ["C", "8b", 0.2215, 0.4259, 0.1174], ["C", "8b", 0.2546, 0.3668, 0.9782], ["H", "4a", 0, 0.147, 0.2999], ["H", "4a", 0, 0.3929, 0.5741], ["H", "8b", 0.0654, 0.2358, 0.1929], ["H", "8b", 0.0653, 0.2931, 0.5145], ["H", "8b", 0.0926, 0.0324, 0.8796], ["H", "8b", 0.0897, 0.0349, 0.127], ["H", "8b", 0.0968, 0.4861, 0.2567], ["H", "8b", 0.1603, 0.1164, 1.0032], ["H", "8b", 0.1666, 0.1427, 0.4582], ["H", "8b", 0.2129, 0.2733, 0.7588], ["H", "8b", 0.2255, 0.0387, 0.704], ["O", "4a", 0, 0.1428, 0.6672]], "relaxed_in": "r²SCAN+rVV10", "starting_structure": "a measured one from the Crystallography Open Database"}, "values": {"host_band_gap_eV": 4.38, "stable_charges": [1, 0, -1], "transition_levels": [{"charges": "+1/0", "above_valence_band_eV": 1.09, "below_conduction_band_eV": 3.29}, {"charges": "0/-1", "above_valence_band_eV": 3.61, "below_conduction_band_eV": 0.77}]}, "ground_state": {"method": "r²SCAN+rVV10", "program": "our DFT code", "energy_above_hull_meV_per_atom": 128, "magnetic_order": "none"}, "notes_on_the_results": {"notes": ["Charges from +3 to −1 were calculated, in a supercell of 160 atoms whose images lie 12.3 Å apart. There, at one mean-value k-point, away from Γ, VASP relaxed ten defect structures with PBEsol, and then, with r²SCAN+rVV10, the best at each charge that the defect held. A relaxation stops, often at its first step in the second functional, once it is predicted to gain under 4 meV more in the first or 8 meV in the second, and that gain is counted. One that runs out of steps may have up to 50 meV left. The size correction (after Kumagai and Oba) uses a static permittivity of 2.7 to 3.9 by axis. Of three sites it is on the one that is lowest at a charge of +1, by 0.94 and 2.30 eV in PBEsol. Its other charges were started only there, and on another site its levels may differ. Of the eleven sites that H has, only three were calculated.", "VASP then ran HSE06 on three of the defect's structures and on the perfect cell, with the atoms held. Those are the states that were stable in r²SCAN or might become so, and the hybrid hasn't tested any other charge. The valence-band top is the perfect cell's highest level, moved by r²SCAN's step from its k-point to the true top, and the gap of 4.4 eV is HSE06's by our DFT code.", "As the Fermi level rises through the gap, the defect's charge goes from +1 to 0, then −1. (+1/0) lies 1.09 eV above the valence-band top and 3.29 eV below the conduction-band bottom. (0/−1) lies 3.61 eV above the valence-band top and 0.77 eV below the conduction-band bottom.", "Counting from the valence-band top, the study from r²SCAN+rVV10's energies, in the same gap, has (+1/0) at 1.07 eV; (0/−1) at 3.64 eV.", "At a charge of +1, one H atom nearby moves 1.1 Å, and then has 1 C at 1.09 Å, while 8 other H atoms move 0.6 to 1.0 Å, and two C have formed a bond of 1.61 Å. At a charge of 0, with one unpaired electron and 57% of the atoms' spin on one C, one C atom nearby moves 1.0 Å away from the site, and then has 2 H at 1.09 Å, while one other C atom moves 0.5 Å. At a charge of −1, its nearest C (at first 1.09 Å away) moves about 0.9 Å outwards, and two C have formed a bond of 1.54 Å.", "HSE06 often makes so wide a gap too narrow, by a few tenths of an eV or, in the widest, by over 2 eV, so levels may lie further from one edge or both than is given, and one just inside the true gap may be missed.", "The remaining notes are on the crystal's structure and ground state.", "Its volume ends 7% smaller than in the measured structure from which it began. The calculation leaves out thermal and zero-point expansion."], "on_the_method": {"known_error": "This sort of defect wasn't checked systematically, but donors' levels deeper than 0.1 eV were 0.3 eV from measured ones on average, and anion vacancies' 0.5 eV."}}, "run_times": {"this_property": ["Our DFT code, r²SCAN single point, 2 runs (80 atoms): 11 s (16 k-points) and 26 s (54 k-points) on 16 vCPUs (AMD EPYC).", "Our DFT code, r²SCAN single point with band energies, 3 runs (80 atoms): from 16 s (16 k-points, bands at 28 k-points) to 32 s (16 k-points, bands at 41 k-points) on 16 vCPUs, summing to 75 s.", "Our DFT code, HSE06 single point with band energies (80 atoms, 8 k-points, bands at 3 k-points): 2.8 min on 32 vCPUs (AMD EPYC).", "Our DFT code, r²SCAN DFPT Γ-point phonons, permittivity and Born charges with their ground state (80 atoms, 16 k-points, further k-points of its own for the field's response): 3.1 min on 16 vCPUs (AMD EPYC).", "pydefect, finite-size charge corrections, 11 runs: 2 to 3 s each on 4 vCPUs, summing to 26 s.", "Its runs, timed or not, include those on the perfect crystal, and the semilocal search for the defect's structures."]}}